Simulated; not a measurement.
{"formula": "MgMn4O8", "space_group": "Imm2", "property": "relaxed structure and formation energy", "method": {"name": "r²SCAN+U (U = 1.7 eV on Mn)", "program": "dft", "known_error": "On oxides and halides with a U in our tests, it missed measured formation enthalpies by 0.03 eV per atom and volumes by 1% on average. Its competing phases and elements may have used any of our builds. Put on one zero, their energies agreed within 0.13 meV per atom in nine of ten, but about one magnetic run in fifty ended in another state."}, "notes": ["A learned potential took the relaxation's first steps, and DFT finished it. No distortion of lower symmetry was looked for, except any that an order of spins or orbitals brings, so the crystal may be unstable against one.", "The hull is built from a list of measured and predicted phases of these elements, in the same method. Most of those were relaxed by a learned potential and then loosely by DFT, which in a few left the potential's cell as it was.", "The energies of the metals with a U, and of O₂, F₂ and Cl₂, each have a shift that is fitted to measured formation enthalpies.", "A label such as Mn1 counts that element's sites, in the structure's order.", "The formation energy is relative to hcp Mg, Mn's fitted energy and O₂'s fitted energy.", "The relaxed crystal is itself among the listed phases, one from the Materials Project.", "In our tests on oxides, the gap in r²SCAN with a U missed measured ones by 0.5 eV on average, and was about as often too wide as too narrow.", "r²SCAN+U can choose the wrong magnetic order, or give one to a crystal that really has none."], "caution": "Some of these results are doubtful; see the notes after them.", "values": {"formation_energy_eV_per_atom": -2.063, "energy_above_hull_meV_per_atom": 60, "band_gap_eV": 0.82, "gap_is_direct": false, "least_direct_gap_eV": 1.09, "density_g_per_cm3": 4.31, "volume_Å3_per_atom": 11.03, "magnetic_order": "ferrimagnetic", "kind_of_order_is_decided_in_this_method": true, "net_moment_μB_per_formula_unit": 6.0, "dimensions_of_bonding": 3, "is_polar": true, "nearest_neighbours_Å": {"Mn–O": 1.86, "Mg–O": 1.98}, "neighbours": {"Mg": "4 O at 1.98 Å [MgO₄ tetrahedron, angles 105 to 111°]", "Mn1": "6 O at 1.86 to 1.99 Å [MnO₆ octahedron, angles 83 to 97°]", "Mn2": "6 O (2 at 1.92, 2 at 1.96 and 2 at 2.20 Å) [MnO₆ octahedron, uneven bonds, angles 78 to 102°]", "O1": "3 Mn (1 at 1.90 and 2 at 1.92 Å)", "O2": "3 Mn (2 at 1.96 and 1 at 1.99 Å) and 1 Mg at 1.98 Å", "O3": "3 Mn (2 at 1.86 and 1 at 2.20 Å, the nearest two 97° apart)", "O4": "3 Mn (2 at 1.95 and 1 at 2.20 Å) and 1 Mg at 1.98 Å"}, "shortest_distances_of_other_pairs_Å": {"Mn–Mn": 2.79, "Mg–Mn": 3.36}, "lowest_mixture_of_other_formulas": [{"formula": "Mn5O8", "space_group": "C2/m", "share_of_atoms": 0.5, "formation_energy_eV_per_atom": -1.976, "structure_is_from": "the Materials Project"}, {"formula": "Mg2Mn3O8", "space_group": "R-3m", "share_of_atoms": 0.5, "formation_energy_eV_per_atom": -2.27, "structure_is_by_analogy": true}], "energy_above_that_mixture_meV_per_atom": 60}, "structure": {"cell": {"a": 5.712, "b": 5.751, "c": 8.731}, "sites": [["Mg", "2a", 0, 0, 0], ["Mn", "4c", 0.2438, 0, 0.3648], ["Mn", "4d", 0, 0.2451, 0.6133], ["O", "4c", 0.223, 0, 0.5814], ["O", "4c", 0.2744, 0, 0.138], ["O", "4d", 0, 0.2148, 0.3618], ["O", "4d", 0, 0.2763, 0.8646]], "relaxed_in": "r²SCAN+U (U = 1.7 eV on Mn)", "before_relaxation": {"source": "a calculated one from the Alexandria database", "space_group": "Imm2", "cell": {"a": 5.829, "b": 5.866, "c": 8.84}, "sites": [["Mg", "2a", 0, 0, 0], ["Mn", "4c", 0.2444, 0, 0.3656], ["Mn", "4d", 0, 0.2462, 0.6138], ["O", "4c", 0.2224, 0, 0.5828], ["O", "4c", 0.2744, 0, 0.1374], ["O", "4d", 0, 0.2142, 0.3624], ["O", "4d", 0, 0.2756, 0.8645]]}}, "notes_on_the_results": {"notes": ["Through its 4 O, Mg shares corners with 12 Mn. Through its 6 O, each Mn shares edges with 6 Mn, and corners with 3 Mg.", "Another structure of this formula, one from the Materials Project in space group R-3m, lies 9 meV per atom below the crystal. That structure has a formation energy of −2.072 eV per atom and 11.4 Å³ per atom, and is listed with 13 atoms in its primitive cell. On its own mesh of k-points, that structure's gap is 1.1 eV in r²SCAN+U (a full calculation may find another magnetic order, and a gap that differs by about 1 eV).", "In rougher runs, whose k-points may differ, another magnetic order lies only 2.3 meV per Mn above the one that is given, and has a gap in r²SCAN+U that is about 0.6 eV wider.", "In its magnetic order, a distortion strains the crystal by up to 0.4% and shifts atoms by up to 0.01 Å, which is averaged out in the structure that is given. Before that averaging, half of Mn2 has 6 O (4 at 1.91 to 1.96 and 2 at 2.20 to 2.22 Å) and half has 6 O at 1.93 to 2.20 Å.", "Occupations of the d shells' natural orbitals, out of 1 for each spin, with U = 1.7 eV on Mn: Mn1, majority 0.99 × 3, 0.51, 0.50 and minority 0.34, 0.30, 0.13, 0.11 × 2; Mn2, majority 1.00, 0.99 × 2, 0.98, 0.46 and minority 0.25, 0.16, 0.10, 0.06, 0.05.", "The electrons with a U may settle in several states, and this is the lowest that a search found in this cell.", "The band gap is indirect, from a point near k = (0, 0.25, 0.19) to the zone-boundary point k = (0, 0, 1). Both edges of the gap belong to the majority spin. The least direct gap within one spin lies at the zone-boundary point k = (0, 0.5, 0.5). Here k is in the reciprocal axes of the conventional cell."]}, "run_times": {"relaxation_and_ground_state": ["The learned potential PET-OMat, first guess at the structure, which DFT may not use (13 atoms): 7 s on 4 vCPUs (AMD EPYC).", "r²SCAN+U single point, 17 runs (spin-polarised): from 17 s (13 atoms, 72 k-points) to 37 s (13 atoms, 72 k-points, light settings) on 4 vCPUs (Intel Xeon), summing to 7.5 min.", "r²SCAN+U single point, 11 runs (spin-polarised): from 5 s (26 atoms, 36 k-points, light settings) to 42 s (26 atoms, 150 k-points) on 16 vCPUs, summing to 2.7 min.", "r²SCAN+U search for the lowest filling of the orbitals, 2 runs (13 atoms, 16 k-points, spin-polarised, light settings): 18 to 20 s each on 4 vCPUs (Intel Xeon).", "r²SCAN+U relaxation, 3 runs (spin-polarised): from 14 s (13 atoms, 5×5×5 k-mesh, 7 steps) to 30 s (13 atoms, 5×5×5 k-mesh, 6 steps) on 16 vCPUs, summing to 59 s.", "r²SCAN+U single point with band energies, 2 runs (13 atoms, 300 k-points, spin-polarised): 11 s (bands at 27 k-points) and 24 s (bands at 244 k-points) on 16 vCPUs (AMD EPYC).", "Together these used 1.7 vCPU-hours."]}}